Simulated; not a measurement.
{"material": "amorphous Si₉₂Zr₈ oxynitride with 17% N", "nominal_atomic_percent": {"N": 11.02, "O": 53.81, "Si": 32.36, "Zr": 2.81}, "how_its_cells_were_made": "The learned potential PET-MAD-S 1.6 cooled 6 melts of about 100 atoms (starting temperature 4100 to 4500 K) at 89 to 99 K/ps, with its pressure corrected to DFT's, to 45% of their starting temperature, and then to 300 K in a few ps. VASP, in r²SCAN+rVV10 without spin, then relaxed each glass's atoms and volume at 0 K. Springs kept the hot anions from pairing. So fast a quench leaves more disorder than a real glass has, and the composition may really crystallise or unmix.", "cell": "Number 2 of 6. One cell's values scatter about the glass's.", "atoms_in_the_cell": {"N": 10, "O": 53, "Si": 31, "Zr": 3}, "structure": {"method": "A learned potential's quench, last relaxed in r²SCAN+rVV10 by our DFT code.", "cubic_cell_side_angstrom": 11.004, "positions_angstrom": {"N": [[7.71, 6.29, 6.68], [5.55, 4.17, 9.49], [4.8, 2.27, 0.33], [2.34, 8.62, 10.89], [7.72, 2.31, 9.84], [2.46, 0.17, 4.41], [1.01, 2.52, 7.24], [3.19, 2.71, 9.06], [8.11, 9.23, 0.44], [4.13, 10.39, 10.86]], "O": [[1.54, 0.38, 0.12], [10.9, 4.64, 5.5], [9.54, 1.4, 7.87], [5.0, 10.09, 4.34], [6.24, 8.98, 9.46], [2.15, 5.72, 4.57], [5.66, 1.92, 8.05], [5.75, 8.93, 2.0], [9.48, 8.45, 2.67], [9.93, 5.76, 8.27], [1.41, 4.87, 8.57], [7.7, 5.72, 9.62], [0.73, 7.43, 9.09], [4.14, 0.46, 2.27], [6.39, 0.35, 0.95], [9.64, 4.25, 0.5], [0.87, 6.69, 6.68], [10.81, 6.88, 4.23], [6.28, 2.87, 2.97], [2.09, 9.43, 6.39], [3.56, 0.59, 7.16], [10.02, 0.84, 10.42], [7.46, 3.82, 7.53], [7.42, 10.13, 3.12], [8.39, 4.35, 4.97], [4.12, 4.24, 3.62], [8.92, 8.4, 5.31], [5.56, 6.75, 8.28], [4.52, 1.78, 4.53], [1.78, 3.13, 4.18], [7.09, 4.68, 0.89], [3.67, 3.05, 6.55], [0.23, 9.42, 4.4], [0.2, 2.22, 1.36], [10.08, 3.79, 3.13], [0.71, 2.73, 9.93], [3.33, 4.67, 10.94], [5.95, 4.1, 5.4], [8.58, 8.0, 8.86], [6.68, 8.73, 6.86], [6.55, 7.88, 4.45], [1.18, 6.21, 0.32], [10.7, 8.44, 0.28], [9.9, 2.28, 5.43], [5.4, 6.73, 10.79], [3.41, 6.78, 1.6], [8.85, 6.69, 0.81], [0.46, 0.42, 6.05], [2.13, 10.35, 8.86], [4.21, 9.03, 7.81], [1.96, 4.63, 2.16], [8.2, 10.65, 9.1], [8.62, 2.1, 1.69]], "Si": [[2.53, 4.44, 3.64], [0.99, 7.68, 10.66], [4.15, 3.42, 10.29], [8.85, 1.14, 9.34], [2.5, 10.26, 10.44], [8.41, 5.27, 0.27], [0.71, 6.0, 5.23], [10.09, 8.31, 4.17], [9.84, 3.72, 4.72], [9.89, 3.08, 1.69], [7.07, 10.01, 1.53], [1.31, 10.27, 5.22], [2.51, 5.58, 1.0], [9.34, 8.2, 1.09], [0.4, 1.51, 10.93], [5.9, 5.81, 9.59], [7.84, 9.23, 9.7], [3.01, 10.08, 7.55], [4.02, 0.34, 3.86], [0.52, 6.14, 8.16], [5.28, 3.25, 4.15], [1.57, 3.23, 8.66], [4.7, 0.66, 0.76], [4.09, 2.08, 7.76], [6.14, 9.22, 3.64], [7.5, 7.79, 5.81], [8.5, 6.47, 8.26], [6.67, 3.02, 8.74], [5.64, 8.38, 8.07], [7.31, 4.62, 6.13], [10.65, 1.68, 6.76]], "Zr": [[2.29, 1.96, 5.62], [6.84, 2.69, 1.04], [4.28, 8.21, 0.55]]}}, "density": {"method": "The volume that VASP's r²SCAN+rVV10 gave after the learned potential's quench.", "known_error": "It was 4% from the measured density (root mean square) in 45 oxide glasses and dense films.", "g_per_cm3": 2.66}, "thermal_conductivity": {"method": "Calculated by the harmonic theory of Allen and Feldman, in r²SCAN+rVV10 without spin, by our plane-wave PAW DFT code. That relaxed the cell's atoms again at its volume, to 0.003 eV/Å, and found its force constants by perturbation theory, at 500 eV and Γ. They were interpolated to 4×4×4 wavevectors, with the long-ranged forces of the Born charges. A mode's diffusivity sums its couplings to the others by the heat flux, and we gave that sum's delta function a Gaussian's standard deviation of 1.6 meV, which is four spacings of the lower half of the modes. The modes have Bose–Einstein statistics, and the structure is frozen at every temperature. Anharmonicity, the long free paths of sound waves, any electrons' heat and a film's interfaces are left out.", "known_error": "It usually reads low, and it failed its check on films. For about 55 bulk oxide glasses at room temperature, it gave a median 0.8 of the measured value, and 0.65 to 1.1 for eight in ten. About a quarter of those were measured as diffusivities, which we multiplied by our own heat capacities. For 19 oxide and nitride films the median was 0.8 too, but that range was 0.5 to 1.6, and it predicted the changes between one laboratory's films no better than assuming none. In–Zn and In–Ga–Zn oxides read 0.45 to 0.75, and no oxide of Hf or Zr could be checked. Other temperatures are nearly unchecked, and the cold values can be much lower still, as Si₃N₄'s was at 100 K.", "at_300_k_w_per_m_k": 0.996, "along_x_y_and_z_at_300_k_w_per_m_k": [0.993, 1.01, 0.987], "by_temperature_w_per_m_k": {"100 K": 0.463, "150 K": 0.668, "200 K": 0.813, "250 K": 0.918, "300 K": 0.996, "400 K": 1.1, "500 K": 1.17, "600 K": 1.21}}, "dielectric_response": {"method": "Perturbation theory in r²SCAN+rVV10 by our DFT code, on a shifted 2×2×2 mesh, with the ions' part from the harmonic modes at Γ. One soft mode can dominate that part in a cell.", "known_error": "These weren't themselves checked against measurements. In 356 oxide cells both constants were a median 2% above those of a method in VASP, whose static constant erred by about 25% against measured oxides. That one was 1.6 to 1.8 times too high for five of nine films with much La or Zr, and only 0.4 to 0.6 of the four highest measured constants, those of Nb₂O₅, SrTa₂O₆, LaLuO₃ and a bismuth borate.", "electronic_dielectric_constant": 2.6, "static_dielectric_constant": 5.22, "mean_born_charges_e": {"N": -2.14, "O": -1.77, "Si": 3.3, "Zr": 4.2}}, "run_times": ["r²SCAN+rVV10 relaxation, perturbation theory with a field and Allen–Feldman sums in our DFT code (97 atoms): 327 s on 16 vCPUs (AMD EPYC)."]}